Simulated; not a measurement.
{"formula": "Ti4GaN2", "space_group": "Cmcm", "property": "electron–phonon coupling and superconductivity", "method": {"name": "Harmonic phonons and their coupling to the electrons by linear response in r²SCAN, without spin–orbit coupling, and then the isotropic Eliashberg equations, with an assumed μ* of 0.13, the conventional value (arXiv:cond-mat/9604124), which we take at the phonons' root mean square energy", "program": "dft", "known_error": "In our tests on 39 superconductors it gave 0.3 to 5.5 times the measured transition temperature, and typically 1.3 times, on 20 its λ was typically 1.5 times the value inferred from experiment, and a few metals that hardly superconduct, or don't, got transitions of up to 12 K."}, "notes": ["The mesh of phonons stands for a supercell 14 Å wide. The electrons' smearing of 0.4 eV, with which the phonons were calculated, can hide a weak charge-density wave. For the sums over the Fermi surface, the phonons and their coupling were interpolated onto a much denser mesh.", "With an eighth of the points on the mesh for the Fermi surface, λ comes out within 1%. The full mesh's density of states is within 3% of the converged one. The phonons' own mesh wasn't refined. At q = (0, 0, 0.5), q = (0, 1, 0.5) and q = (0.5, 0.5, 0) in the reciprocal axes of the cell that is given, where a distortion would double the primitive cell, the phonons are merely interpolated, so an instability there could be missed.", "A transition temperature of zero means that none was found down to 0.1 K."], "structure": {"cell": {"a": 3.114, "b": 10.336, "c": 10.742}, "sites": [["Ti", "4a", 0, 0, 0], ["Ti", "4c", 0, 0.4131, 0.25], ["Ti", "8f", 0, 0.2585, 0.6031], ["Ga", "4c", 0, 0.109, 0.25], ["N", "8f", 0, 0.366, 0.0604]], "relaxed_in": "r²SCAN", "starting_structure": "a calculated one from the Alexandria database"}, "values": {"electron_phonon_coupling_lambda": 0.31, "lambda_by_the_element_that_moves": {"Ti": 0.2, "Ga": 0.06, "N": 0.06}, "three_lowest_branches_share_of_lambda_percent": 16, "most_strongly_coupled_share_of_the_zone_that_gives_half_of_lambda_percent": 41, "superconducting_temperature_K": 0.0, "superconducting_temperature_at_other_mu_star_K": {"0.10": 0.2, "0.16": 0}, "superconducting_temperature_anisotropic_K": 0.0, "sommerfeld_coefficient_with_phonon_enhancement_mJ_per_K2_per_mol_of_formula_units": 9.8, "states_of_both_spins_at_fermi_level_per_eV_per_atom": 0.45, "plasma_energy_eV": 3.1, "root_mean_square_fermi_speed_1e6_m_per_s": 0.31, "coupling_weighted_logarithmic_mean_phonon_energy_meV": 30, "coupling_weighted_root_mean_square_phonon_energy_meV": 38, "lambda_times_mean_square_phonon_energy_meV2": 450, "phonon_energy_below_which_half_of_lambda_lies_meV": 30, "highest_phonon_energy_meV": 71}, "ground_state": {"method": "r²SCAN", "program": "dft", "energy_above_hull_meV_per_atom": 31, "magnetic_order": "none"}, "run_times": {"this_property": ["r²SCAN single point, 2 runs (14 atoms): 13 s (80 k-points) and 17 s (576 k-points) on 4 vCPUs.", "r²SCAN relaxation (14 atoms, 240 k-points, 3 steps): 15 s on 4 vCPUs (Intel Xeon 6975P-C).", "r²SCAN DFPT electron–phonon coupling with its ground state, Boltzmann resistivity and Eliashberg equations (14 atoms, 96 k-points, 12-point q-mesh, 2,592-point fine k- and q-mesh): 10 h on 60 vCPUs (Intel Xeon).", "Together these used 619 vCPU-hours."]}}